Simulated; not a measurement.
{"formula": "Y5Ag4Zn", "space_group": "P4/mmm", "property": "electric field gradients and quadrupole couplings", "method": {"name": "r²SCAN", "program": "dft", "known_error": "In our tests on 74 crystals, 83 quadrupole couplings of various elements lay typically 10% from the measured ones, and within 25% four times in five, though small ones can be far off."}, "notes": ["The gradients are for atoms at rest. Vzz is the tensor's principal value of largest size. A coupling is the size of eQVzz/h, for the isotope's tabulated quadrupole moment Q (Stone, IAEA, INDC(NDS)-0833, 2021). A site's number counts its element's sites in the structure's order."], "caution": "Some of these results are doubtful; see the notes after them.", "values": {"sites": {"Y1": {"Vzz_1e21_V_per_m2": null}, "Y2": {"Vzz_1e21_V_per_m2": -0.74, "asymmetry": 0.0}, "Y3": {"Vzz_1e21_V_per_m2": 0.95, "asymmetry": 0.0}, "Ag1": {"Vzz_1e21_V_per_m2": 0.16, "asymmetry": 0.0}, "Ag2": {"Vzz_1e21_V_per_m2": -0.84, "asymmetry": 0.0}, "Zn": {"Vzz_1e21_V_per_m2": 0.36, "asymmetry": 0.0, "Vzz_axis": "along c", "isotope": "67Zn", "quadrupole_coupling_size_MHz": 1.07, "highest_NQR_line_MHz": 0.32}}}, "structure": {"cell": {"a": 3.61, "c": 18.093}, "sites": [["Y", "1a", 0, 0, 0], ["Y", "2g", 0, 0, 0.2014], ["Y", "2g", 0, 0, 0.4033], ["Ag", "2h", 0.5, 0.5, 0.1003], ["Ag", "2h", 0.5, 0.5, 0.3033], ["Zn", "1d", 0.5, 0.5, 0.5]], "relaxed_in": "r²SCAN", "starting_structure": "a calculated one from the Open Quantum Materials Database"}, "ground_state": {"method": "r²SCAN", "program": "dft", "energy_above_hull_meV_per_atom": 0, "magnetic_order": "none"}, "notes_on_the_results": {"notes": ["In 10²¹ V/m², Vzz comes out as −0.32 (asymmetry 0.00) at Y1. That isn't given as a value, since it changes much with the k-points.", "At Zn, a coarser mesh of k-points changes the gradient by 12%.", "At Y2, Y3, Ag1 and Ag2, a coarser mesh of k-points may change the gradient by up to a quarter, or by 0.04 × 10²¹ V/m² where it is small."]}, "run_times": {"this_property": ["r²SCAN single point with electric field gradients (10 atoms, 1,734 k-points): 18 s on 16 vCPUs (AMD EPYC).", "r²SCAN single point with electric field gradients (10 atoms, 784 k-points): 31 s on 4 vCPUs (AMD EPYC).", "Together these used 6.9 vCPU-minutes."]}}